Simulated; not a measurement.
{"formula": "ZrO2", "space_group": "P4_2/nmc", "property": "point defect", "of": {"defect": "Ru on Zr's site"}, "method": {"name": "DD-RSH-CAM supercell at one k-point, with the atoms relaxed from where r²SCAN left them after a search in PBEsol, and corrected for its size, with r²SCAN's changes of energy in a larger supercell of 144 atoms", "program": "VASP 6.6.1, with our DFT code for the band gap and the permittivities, and pydefect 0.10.1 for the correction", "known_error": "Only four levels of V to Ni in semiconductors were checked, which were 0.5 eV from measured ones on average and up to 1.2; those tests had no larger supercell, no relaxation in the hybrid and no 4d or 5d guest. This method failed a later check on impurities of many sorts, though it would have passed without the cases in Ge. It missed 6 of 24 measured levels, and we allowed at most a fifth. With each missed one put at a band edge, it was off by 19% of the gap on average, and a guess of mid-gap by 28%. That leaves out 82 more, which it hadn't settled or hadn't been run for. Of the 17 in hosts other than Ge it missed 3, and was off by 14%, against that guess's 25%."}, "notes": ["Charges from +4 to −4 were calculated, in a supercell of 60 atoms whose images lie 9.6 Å apart. There, at one mean-value k-point, away from Γ, VASP relaxed 41 defect structures with PBEsol, and then, with r²SCAN, the best at each charge that the defect held. A relaxation stops, often at its first step in the second functional, once it is predicted to gain under 4 meV more in the first or 8 meV in the second, and that gain is counted. One that runs out of steps may have up to 50 meV left. The size correction (after Kumagai and Oba) uses a static permittivity of 18 to 75 by axis.", "The remaining notes are on the crystal's structure and ground state.", "The gap in r²SCAN is typically 20 to 30% too narrow, by our tests."], "caution": "Some of these results are doubtful; see the notes after them.", "structure": {"origin_choice": 2, "cell": {"a": 3.601, "c": 5.228}, "sites": [["Zr", "2a", 0.75, 0.25, 0.75], ["O", "4d", 0.25, 0.25, 0.0532]], "relaxed_in": "r²SCAN", "starting_structure": "a calculated one from the Materials Project"}, "values": {"host_band_gap_eV": 6.66, "stable_charges": [4, 1, 0, -1, -2, -4], "further_charges_may_be_stable": true, "transition_levels": [{"charges": "+4/+1", "above_valence_band_eV": 1.56, "below_conduction_band_eV": 5.1}, {"charges": "+1/0", "above_valence_band_eV": 3.0, "below_conduction_band_eV": 3.66}, {"charges": "0/-1", "above_valence_band_eV": 3.1, "below_conduction_band_eV": 3.56}, {"charges": "-1/-2", "above_valence_band_eV": 4.64, "below_conduction_band_eV": 2.02}, {"charges": "-2/-4", "above_valence_band_eV": 4.91, "below_conduction_band_eV": 1.75}], "capture_of_a_carrier": {"charge_before": 0, "captures": "electron", "zero_phonon_line_eV": 3.56, "relaxation_energy_eV": 1.44, "mean_phonon_energy_meV": 68, "huang_rhys_factor": 21.1, "classical_barrier_to_nonradiative_capture_eV": 0.78, "emission_peak_if_radiative_eV": 2.12, "emission_width_at_300_K_eV": 0.79}}, "ground_state": {"method": "r²SCAN", "program": "our DFT code", "energy_above_hull_meV_per_atom": 27, "magnetic_order": "none"}, "notes_on_the_results": {"notes": ["VASP then relaxed the perfect cell and nine of the defect's structures in DD-RSH-CAM, on the same lattice. The perfect cell's atoms moved by up to 0.02 Å, which gained 0.04 eV, and the defect's structures were given the same moves beforehand. The valence-band top is the perfect cell's highest level, moved by r²SCAN's step from its k-point to the true top. The gap of 6.66 eV is DD-RSH-CAM's by our DFT code on r²SCAN's structure, plus the 0.04 eV by which relaxing widened it at the cell's k-point. DD-RSH-CAM's share of exact exchange falls from 100% at short range to 20% at long range, which is the inverse of the crystal's electronic permittivity, and is half way between at 0.3 Å. Where a band edge is made of d levels whose shell isn't full, DD-RSH-CAM's gap can be far too wide: by 1 to 3 eV in the monoxides from MnO to NiO (Liu et al., 2020, J. Phys.: Condens. Matter 32, 015502). In our tests it is 0.7 eV too wide in TiO₂, whose shell is empty, and in LiCoO₂, whose cobalt has no moment, it is 6.5 eV where HSE06 gives 4.2.", "With r²SCAN, VASP also relaxed the states that are stable or nearly so in a larger supercell, of 144 atoms whose images lie 12.7 Å apart, and corrected them likewise. That changed their energies by +0.82 eV at +4, +0.53 eV at +3, +0.23 eV at +2, +0.02 eV at +1, +0.02 eV at 0, +0.07 eV at −1, +0.10 eV at −2, +0.23 eV at −3 and +0.27 eV at −4. DD-RSH-CAM wasn't run in that cell, and its energies at those charges are given the same changes. A still larger cell might move a level by up to as much again, either way.", "As the Fermi level rises through the gap, the defect's charge goes from +4 to +1, then 0, then −1, then −2, then −4. (+4/+1) lies 1.56 eV above the valence-band top and 5.10 eV below the conduction-band bottom. It takes more than one electron at once (negative U), and there the charge +3 lies 1.05 eV higher and +2 lies 0.23 eV higher. (+1/0) lies 3.00 eV above the valence-band top and 3.66 eV below the conduction-band bottom. (0/−1) lies 3.10 eV above the valence-band top and 3.56 eV below the conduction-band bottom. (−1/−2) lies 4.64 eV above the valence-band top and 2.02 eV below the conduction-band bottom. (−2/−4) lies 4.91 eV above the valence-band top and 1.75 eV below the conduction-band bottom. It takes more than one electron at once (negative U), and there the charge −3 lies 0.26 eV higher.", "Counting from the valence-band top, the study from r²SCAN's energies, in HSE06's gap of 5.7 eV, has (+4/+2) at 0.97 eV; (+2/+1) at 1.52 eV; (+1/0) at 2.66 eV; (0/−1) at 3.17 eV; (−1/−4) at 4.19 eV. That puts (+4/+2) 4.73 eV, (+2/+1) 4.19 eV, (+1/0) 3.04 eV, (0/−1) 2.54 eV and (−1/−4) 1.52 eV below HSE06's conduction-band bottom.", "At a charge of −2, with two unpaired electrons and 89% of the atoms' spin on one Ru, it has 6 O at 2.13 to 2.55 Å, where Zr had 8 O at 2.06 to 2.41 Å (of which 2 O are now 2.77 Å away). At a charge of −1, with one unpaired electron and 88% of the atoms' spin on one Ru, it has 6 O at 2.03 to 2.13 Å, where Zr had 8 O at 2.06 to 2.41 Å (of which 2 O are now 2.92 Å away), and lies 0.3 Å off the site. At a charge of −4, it has 4 O at 2.04 to 2.08 Å, where Zr had 8 O at 2.06 to 2.41 Å (of which 4 O are now 3.21 to 3.56 Å away), and lies 1.3 Å off the site. At a charge of 0, it has 6 O at 1.93 to 2.26 Å, where Zr had 8 O at 2.06 to 2.41 Å (of which 2 O are now 2.64 to 2.75 Å away). At a charge of +1, with three unpaired electrons and 82% of the atoms' spin on one Ru, it has 6 O at 1.89 to 2.03 Å, where Zr had 8 O at 2.06 to 2.41 Å (of which 2 O are now 3.04 Å away), and lies 0.4 Å off the site.", "The defect's own relaxation in DD-RSH-CAM gained 0.14 eV at +4, 0.11 eV at +3, 0.05 eV at +2, 0.03 eV at +1, 0.05 eV at 0, 0.02 eV at −1, 0.07 eV at −2, 0.06 eV at −3 and 0.08 eV at −4.", "At a charge of 0 the defect can capture an electron from the conduction-band bottom, which frees 3.56 eV. The atoms then move, by 3.0 amu^½ Å in mass-weighted distance, and give 1.44 eV to phonons, so the emission peaks at 2.12 eV. Of that relaxation, 0.38 eV is the correction for the cell's size, mostly for the ions' polarisation beyond it. The motion and its forces are only those within the cell. By the forces that set off that motion, the phonons' mean energy is 68 meV, and so the Huang–Rhys factor is 21. That makes the band 0.74 eV wide at half its height in the cold, and 0.79 eV at 300 K. The two states' parabolas cross 0.78 eV up, which is the classical barrier to capture without light. Any error in DD-RSH-CAM's gap passes into these energies. Stiff modes rule the phonons' mean energy, so the Huang–Rhys factor is a lower bound. This isn't the light of a transition within Ru's own d or f shells, which wasn't calculated. This hybrid's light wasn't checked against measurement.", "At a charge of −4 at least one starting structure didn't settle, or rearranged the whole cell, and is left out. Where Ru has a partly filled d or f shell, its levels are less sure, since its starting structures and spins come from semilocal functionals, and a hybrid too can misplace such a shell.", "No charge more positive than +4 was calculated, though it may reach one, so a level may be missing. Each charge's spin was chosen at a k-point that splits degenerate levels, and in PBEsol unless another came close there, so a higher one may be the true one. Only the nearest neighbours are listed, so longer bonds may be left out.", "The charge 0 is stable by only 0.05 eV, which is within this method's error, so it may not be stable at all.", "The functionals r²SCAN, HSE06 and DD-RSH-CAM agree that this defect can turn positive (a donor level) or negative (an acceptor level), but not on its charges: in r²SCAN and HSE06 it is stable at a charge of +4, +2, +1, 0, −1 and −4; in DD-RSH-CAM at +4, +1, 0, −1, −2 and −4. A level counts here however deep it is, and needn't dope the crystal. Further charges may be stable in each. Of the levels that can be compared, (0/−1) differs most: r²SCAN, HSE06 and DD-RSH-CAM put it 56%, 49% and 47% of the way up their gaps, and differ by 9% of the gap. These results aren't independent: each hybrid starts from r²SCAN's structures and spins and tries no other charge, and r²SCAN takes HSE06's band edges.", "Across a series of dopants on Zr's site in this crystal, r²SCAN, HSE06 and DD-RSH-CAM mostly agree on the trend of the levels that all three give as values. Among 11 dopants, 37 pairs of those levels have the same charges and lie at least 5% of the gap apart in some functional, and all three put 35 of these pairs in the same order. That leaves out any level that one of them doesn't settle, on which they may agree less. On whether a dopant can turn positive, negative, both or neither anywhere in the gap, they agree for 9 of the 9 whose stable charges all three give.", "The remaining notes are on the crystal's structure and ground state.", "The crystal lies 27 meV per atom above another structure of this formula, a measured one (COD 2300296) in space group P2_1/c."]}, "run_times": {"this_property": ["Our DFT code, r²SCAN DFPT permittivity and Born charges with their ground state (6 atoms, 150 k-points, further k-points of its own for the field's response): 7 s on 4 vCPUs (AMD EPYC).", "Our DFT code, RPA@r²SCAN dielectric matrix at one q-point with its ground state (6 atoms, 8 k-points, 609 empty bands, 150 eV screening cutoff): 5 s on 4 vCPUs (AMD EPYC).", "Our DFT code, DD-RSH-CAM single point (6 atoms, 72 k-points): 10 s on 16 vCPUs (AMD EPYC).", "Our DFT code, DD-RSH-CAM's screened stand-in single point with band energies (6 atoms, 72 k-points, bands at 4 k-points): 15 s on 16 vCPUs (AMD EPYC).", "Our DFT code, r²SCAN single point (6 atoms, 150 k-points): 6 s on 4 vCPUs (Intel Xeon).", "Our DFT code, HSE06 single point with band energies (6 atoms, 72 k-points, bands at 4 k-points): 11 s on 16 vCPUs (AMD EPYC).", "Our DFT code, r²SCAN single point with band energies (6 atoms, 256 k-points, bands at 4 k-points): 9 s on 4 vCPUs (Intel Xeon).", "Our DFT code, r²SCAN DFPT Γ-point phonons, permittivity and Born charges with their ground state (6 atoms, 150 k-points, further k-points of its own for the field's response): 19 s on 4 vCPUs (AMD EPYC).", "pydefect, finite-size charge corrections, 64 runs: 1 to 3 s each on 4 vCPUs (AMD EPYC), summing to 2.2 min.", "Its runs, timed or not, include those on the perfect crystal, and the semilocal search for the defect's structures."]}}